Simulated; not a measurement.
{"material": "amorphous SiO₂/largely crystalline HfO₂ with an oxide layer of 50% Lu and 50% Mg", "family": "dipole layers between amorphous silica and largely crystalline hafnia", "design": {"dopant": "Mg", "codopant": "Lu", "share": 50}, "added_cations_1e14_per_cm2": {"Lu": 3.63, "Mg": 3.63}, "method": "Learned potentials made this structure. NEP89 quenched the two films, and PET-MAD relaxed them, and then, with every mass set to 25 u, melted the middle of the stack at 5000 K, held it at 3200 K for 4.5 ps, cooled it to 1400 K in 9 ps and then to 100 K, and relaxed it. r²SCAN at 500 eV (PAW, Γ point, dipole correction) then relaxed it for up to 12 steps, towards 0.12 eV/Å. Atoms tagged 0 stayed where the potentials put them, and those tagged 2 moved as one body. The undoped stacks' and crystalline oxides' values were calculated beforehand in the DFT code, with the same PAW files. A threshold shift is the vacuum step of a blank, which is the same stack with a layer of HfO₂, less this stack's.", "check_against_measurements": "This method missed its check: for six elements, differences between mean shifts were 0.32 V off, where 0.25 was allowed and predicting no change gives 0.44. That supports a large change's direction, and not its size. The other quantities are unchecked. No measured shift was compared for Lu.", "limits": "There is no silicon channel, gate metal or fixed charge, and the layer was put at the interface by hand. The potentials have no explicit long-range electrostatics. PET-MAD's energies favour large dipoles more than r²SCAN's do, so it probably exaggerates differences between layers. The slab's free faces can set its gap. The melt's height is fixed by an assumed volume for each oxide, which the added thickness mostly repeats.", "note": "This is one small glass. Its step scatters from glass to glass by 0.6 to 1.2 V, depending on the layer, so only the mean of many is a prediction. A state's shares are as the DFT code divides it among the atoms, and another division would give other shares.", "zero_of_the_shifts": "The blank only adds HfO₂ to HfO₂, which should shift nothing, yet its vacuum step lies 0.26 ± 0.05 V from that of the stack with no layer, for an unknown cause. So the zero of these shifts is unsure by about that much, and those from the blank were mostly more negative than the measured ones.", "threshold_shift_of_all_cells_V": {"mean": -0.289, "standard_error": 0.077, "cells": 128, "mean_from_the_stack_with_no_layer": -0.025}, "r2SCAN": {"vacuum_step_hafnia_less_silica_eV": -0.799, "slab_gap_eV": 4.18, "highest_filled_state_shares": {"Si": 0.0, "O": 0.94, "Hf": 0.05, "Lu": 0.01, "Mg": 0.0}, "lowest_empty_state_shares": {"Si": 0.16, "O": 0.65, "Hf": 0.03, "Lu": 0.04, "Mg": 0.12}, "threshold_shift_V": -1.223, "largest_force_left_eV_per_angstrom": 0.409, "dopants": {"Lu": {"effective_coordination_number": 4.57, "oxygen_bond_angstrom": 2.182, "share_of_its_oxygens_on_Si": 0.63, "share_of_its_oxygens_on_Hf": 0.47}, "Mg": {"effective_coordination_number": 3.77, "oxygen_bond_angstrom": 2.019, "share_of_its_oxygens_on_Si": 0.93, "share_of_its_oxygens_on_Hf": 0.07}}, "Si_O_Si_bridges": 39, "oxygens_on_one_Si": 18, "O_O_bonds": 0}, "structure_from_the_learned_potentials": {"cell_angstrom": [10.5, 10.5, 29.0], "elements": "Si O Si O Si O Si Si O O O Si O Si O O O Si O O O O Si O Si O O O O Si O O O O O O Si Si Si Si Si O O O O O Si O O O O O O O O O Si O O O Si Si O O O Si O Si O O Si Si O O Hf Hf O O Hf O Hf O O O O Hf Hf O Hf O Hf O O Hf O O O O O Hf O Hf O O O O Hf O O O O Hf O O Hf O O Hf Hf O O Hf O Hf Hf O Hf O O O Hf O O O Hf O O O O O O Hf Hf O O Lu Mg O Mg O Lu Lu O Lu O O O Mg Mg O O O", "tags": "010100001111110111111101100110010010111010000111100000100001010011010010121221122121122112221112211121211111221211112211122212121221221222121222111111111111111111", "positions_angstrom": [[3.743, 9.258, 7.469], [6.389, 4.605, 9.824], [0.996, 9.025, 6.627], [5.657, 0.86, 13.651], [5.669, 6.847, 7.635], [3.729, 0.395, 7.682], [1.188, 6.043, 6.308], [9.689, 3.949, 6.076], [7.818, 6.335, 11.305], [5.837, 9.152, 12.469], [5.577, 4.952, 16.122], [8.736, 1.148, 9.481], [1.03, 7.646, 10.456], [4.81, 4.866, 14.727], [6.398, 7.084, 9.06], [7.331, 2.804, 14.228], [4.687, 3.146, 14.546], [5.962, 2.124, 14.746], [10.418, 4.718, 10.3], [8.944, 10.299, 10.338], [2.349, 3.934, 12.864], [1.189, 6.278, 13.567], [3.985, 4.706, 6.429], [9.17, 8.489, 12.294], [2.64, 2.926, 11.669], [5.349, 4.508, 5.503], [6.988, 3.467, 7.337], [0.168, 0.255, 12.361], [7.8, 6.423, 14.762], [10.188, 5.199, 8.742], [9.614, 4.097, 7.704], [2.852, 1.315, 12.16], [8.946, 6.193, 9.026], [3.477, 3.138, 6.668], [5.346, 5.736, 13.512], [4.702, 2.614, 8.749], [8.4, 6.58, 16.244], [1.723, 0.041, 11.93], [5.354, 3.275, 10.127], [4.295, 1.884, 7.365], [10.222, 3.335, 11.193], [2.595, 9.152, 6.32], [4.532, 5.652, 7.68], [8.241, 4.316, 5.371], [0.747, 9.041, 8.238], [3.872, 3.555, 10.86], [1.817, 4.916, 14.06], [1.828, 10.167, 10.377], [1.184, 2.666, 10.956], [8.18, 1.117, 6.333], [0.695, 7.567, 5.961], [9.844, 1.242, 8.342], [0.072, 10.287, 6.139], [0.232, 5.026, 5.49], [2.477, 9.469, 12.889], [2.716, 5.594, 5.904], [6.854, 4.629, 6.186], [5.634, 1.477, 6.552], [7.288, 1.22, 8.744], [8.049, 0.419, 12.654], [9.772, 1.103, 6.691], [9.261, 10.023, 11.911], [5.046, 8.304, 7.132], [3.22, 8.6, 8.862], [9.572, 3.494, 12.655], [7.351, 5.964, 9.8], [6.85, 6.189, 6.695], [1.696, 8.748, 9.53], [0.929, 5.877, 7.919], [10.278, 2.436, 5.892], [6.755, 10.142, 13.358], [7.044, 1.832, 7.248], [1.814, 1.195, 19.225], [3.102, 3.093, 21.616], [5.69, 1.328, 18.194], [1.853, 6.585, 23.203], [5.956, 4.839, 23.626], [1.711, 6.332, 17.734], [3.059, 10.12, 19.515], [0.707, 4.836, 23.629], [1.854, 3.087, 23.202], [4.305, 1.406, 19.922], [8.351, 3.086, 21.617], [9.823, 6.684, 18.327], [1.61, 3.355, 17.782], [9.765, 8.335, 22.098], [7.103, 3.087, 23.203], [6.786, 3.075, 17.995], [2.873, 3.091, 19.46], [0.709, 8.336, 23.623], [4.516, 8.339, 22.098], [5.63, 10.089, 21.813], [4.259, 4.75, 19.811], [5.586, 4.761, 18.124], [3.187, 5.09, 15.006], [0.709, 1.337, 23.626], [8.35, 6.59, 21.616], [9.538, 1.318, 19.937], [4.202, 3.0, 17.827], [5.669, 8.356, 18.348], [3.15, 4.84, 23.575], [8.265, 6.674, 19.543], [0.379, 6.584, 21.813], [9.96, 10.044, 17.909], [4.29, 8.334, 19.976], [1.896, 8.533, 19.064], [8.441, 10.093, 19.521], [9.481, 8.418, 20.064], [0.381, 3.087, 21.812], [3.1, 10.086, 21.615], [9.456, 1.474, 15.981], [9.766, 4.835, 22.1], [1.738, 4.851, 19.796], [7.054, 1.24, 19.668], [0.345, 1.449, 17.661], [9.249, 5.165, 16.427], [8.4, 1.341, 23.574], [1.852, 10.086, 23.2], [0.583, 8.135, 17.472], [9.269, 7.994, 16.247], [4.494, 10.043, 18.046], [9.766, 1.338, 22.099], [5.958, 1.337, 23.628], [7.102, 6.588, 23.202], [8.192, 3.06, 19.49], [3.151, 8.337, 23.573], [2.931, 6.573, 19.365], [3.15, 1.339, 23.568], [6.986, 8.305, 19.766], [8.397, 4.838, 23.571], [4.516, 4.838, 22.099], [9.503, 4.803, 19.991], [8.401, 8.338, 23.575], [8.35, 10.089, 21.617], [0.259, 4.885, 18.329], [5.63, 3.088, 21.814], [3.101, 6.588, 21.616], [5.959, 8.34, 23.625], [7.125, 9.975, 17.79], [0.377, 10.086, 21.813], [7.268, 9.301, 14.593], [4.518, 1.337, 22.097], [7.104, 10.088, 23.204], [5.63, 6.589, 21.811], [5.935, 1.358, 16.135], [9.319, 3.431, 15.104], [1.591, 8.089, 14.051], [9.631, 3.113, 18.058], [4.236, 10.344, 12.671], [1.437, 8.566, 15.85], [2.751, 2.909, 16.068], [6.88, 7.127, 13.12], [7.245, 6.831, 17.494], [8.511, 10.045, 16.172], [1.752, 1.176, 16.342], [0.966, 3.89, 15.009], [9.019, 2.41, 10.5], [7.728, 2.521, 12.266], [9.849, 6.999, 11.164], [6.17, 2.378, 11.15], [7.041, 5.004, 19.521], [4.559, 6.656, 18.09]]}, "structure_after_r2SCAN": {"cell_angstrom": [10.5, 10.5, 29.0], "elements": "Si O Si O Si O Si Si O O O Si O Si O O O Si O O O O Si O Si O O O O Si O O O O O O Si Si Si Si Si O O O O O Si O O O O O O O O O Si O O O Si Si O O O Si O Si O O Si Si O O Hf Hf O O Hf O Hf O O O O Hf Hf O Hf O Hf O O Hf O O O O O Hf O Hf O O O O Hf O O O O Hf O O Hf O O Hf Hf O O Hf O Hf Hf O Hf O O O Hf O O O Hf O O O O O O Hf Hf O O Lu Mg O Mg O Lu Lu O Lu O O O Mg Mg O O O", "tags": "010100001111110111111101100110010010111010000111100000100001010011010010121221122121122112221112211121211111221211112211122212121221221222121222111111111111111111", "positions_angstrom": [[3.743, 9.258, 7.469], [6.463, 4.631, 9.808], [0.996, 9.025, 6.627], [5.71, 1.195, 13.487], [5.669, 6.847, 7.635], [3.729, 0.395, 7.682], [1.188, 6.043, 6.308], [9.689, 3.949, 6.076], [7.919, 6.387, 11.291], [6.029, 9.501, 12.305], [5.456, 5.357, 15.774], [8.736, 1.188, 9.482], [1.108, 7.812, 10.587], [4.774, 5.334, 14.328], [6.398, 7.084, 9.06], [7.36, 3.13, 14.105], [4.709, 3.645, 14.016], [5.893, 2.575, 14.451], [10.518, 4.775, 10.281], [8.943, 10.378, 10.391], [2.171, 4.139, 12.561], [0.948, 6.445, 13.224], [3.985, 4.706, 6.429], [9.165, 8.618, 12.387], [2.638, 3.047, 11.496], [5.349, 4.508, 5.503], [6.988, 3.467, 7.337], [0.294, 0.287, 12.328], [7.997, 6.69, 14.487], [10.188, 5.199, 8.742], [9.614, 4.097, 7.704], [2.895, 1.479, 12.054], [8.946, 6.193, 9.026], [3.477, 3.138, 6.668], [5.359, 6.253, 13.187], [4.702, 2.614, 8.749], [8.654, 7.05, 15.907], [1.826, 0.154, 11.797], [5.406, 3.332, 10.087], [4.295, 1.884, 7.365], [10.292, 3.377, 11.112], [2.595, 9.152, 6.32], [4.532, 5.652, 7.68], [8.241, 4.316, 5.371], [0.747, 9.041, 8.238], [3.928, 3.681, 10.793], [1.722, 5.129, 13.762], [1.855, 10.337, 10.228], [1.212, 2.654, 10.761], [8.18, 1.117, 6.333], [0.695, 7.567, 5.961], [9.844, 1.242, 8.342], [0.072, 10.287, 6.139], [0.232, 5.026, 5.49], [2.718, 9.584, 12.627], [2.716, 5.594, 5.904], [6.854, 4.629, 6.186], [5.634, 1.477, 6.552], [7.288, 1.22, 8.744], [8.219, 0.638, 12.738], [9.772, 1.103, 6.691], [9.33, 10.135, 11.948], [5.046, 8.304, 7.132], [3.22, 8.6, 8.862], [9.672, 3.602, 12.573], [7.424, 6.01, 9.797], [6.85, 6.189, 6.695], [1.709, 8.833, 9.535], [0.929, 5.877, 7.919], [10.278, 2.436, 5.892], [6.814, 10.466, 13.342], [7.044, 1.832, 7.248], [2.084, 1.702, 19.009], [3.409, 3.609, 21.275], [5.901, 1.842, 17.92], [2.16, 7.101, 22.862], [6.263, 5.356, 23.286], [2.007, 6.787, 17.408], [3.328, 10.618, 19.192], [1.014, 5.352, 23.288], [2.161, 3.604, 22.862], [4.6, 1.896, 19.601], [8.658, 3.603, 21.276], [10.132, 7.215, 18.03], [1.826, 3.794, 17.505], [10.072, 8.851, 21.758], [7.41, 3.604, 22.862], [7.027, 3.564, 17.573], [3.086, 3.61, 19.195], [1.016, 8.852, 23.282], [4.823, 8.856, 21.757], [5.937, 10.605, 21.472], [4.54, 5.302, 19.509], [5.773, 5.243, 17.783], [3.138, 5.59, 14.503], [1.015, 1.854, 23.285], [8.657, 7.107, 21.275], [9.848, 1.835, 19.528], [4.415, 3.554, 17.633], [5.944, 8.874, 17.984], [3.456, 5.357, 23.234], [8.545, 7.187, 19.2], [0.686, 7.1, 21.472], [10.234, 10.45, 17.595], [4.585, 8.842, 19.639], [2.202, 9.03, 18.687], [8.704, 10.594, 19.18], [9.751, 8.932, 19.738], [0.688, 3.604, 21.472], [3.407, 10.603, 21.274], [9.74, 1.822, 15.727], [10.073, 5.352, 21.759], [2.009, 5.369, 19.482], [7.341, 1.79, 19.345], [0.57, 1.898, 17.453], [9.535, 5.678, 16.187], [8.707, 1.857, 23.233], [2.159, 10.602, 22.859], [0.906, 8.582, 17.114], [9.579, 8.413, 15.827], [4.759, 10.543, 17.733], [10.073, 1.854, 21.758], [6.265, 1.854, 23.287], [7.409, 7.105, 22.861], [8.431, 3.59, 19.111], [3.457, 8.854, 23.232], [3.224, 7.078, 19.044], [3.457, 1.856, 23.227], [7.274, 8.833, 19.394], [8.704, 5.355, 23.23], [4.823, 5.355, 21.758], [9.782, 5.275, 19.627], [8.708, 8.854, 23.234], [8.657, 10.605, 21.276], [0.522, 5.379, 17.976], [5.936, 3.604, 21.473], [3.408, 7.104, 21.275], [6.266, 8.857, 23.285], [7.385, 10.559, 17.442], [0.684, 10.603, 21.472], [7.163, 9.662, 14.653], [4.825, 1.854, 21.756], [7.411, 10.604, 22.863], [5.936, 7.106, 21.471], [5.508, 2.009, 15.876], [9.373, 3.782, 15.054], [1.873, 8.173, 13.726], [9.824, 3.606, 17.605], [4.403, 10.623, 12.36], [1.764, 8.83, 15.456], [3.046, 3.21, 15.854], [7.023, 7.502, 12.89], [7.536, 7.367, 17.146], [8.812, 10.43, 15.844], [2.065, 1.511, 16.221], [1.052, 4.15, 14.858], [9.04, 2.498, 10.441], [7.8, 2.728, 12.174], [10.17, 6.996, 11.604], [6.2, 2.386, 11.093], [7.317, 5.496, 19.119], [4.85, 7.169, 17.753]]}, "run_times": ["melt and quench of 2 cells with the learned potential PET-MAD, 64 runs (162 atoms): 2,270 to 4,951 s each on 4 vCPUs (AMD EPYC, Intel Xeon).", "r²SCAN relaxation, 128 runs (162 atoms): 87 to 965 s each on 16 vCPUs (AMD EPYC, Intel Xeon).", "HSE06 single point, 4 runs (162 atoms): 624 to 1,263 s each on 16 vCPUs (AMD EPYC, Intel Xeon)."]}